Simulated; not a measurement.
{"formula": "Mn3Pd4Sn", "space_group": "I4/mmm", "property": "Bader charges", "method": {"name": "r²SCAN, with Bader's analysis of the density", "program": "our DFT code", "known_error": "In our tests on over 100 crystals, our DFT code's and VASP's mean charges of an element differed by 0.01 e in the median, and by about 0.3 e at most, in perchlorates, where our DFT code's match a calculation with all the electrons."}, "notes": ["Sites are numbered by element in the order of the structure's list, and are given only where an element's atoms differ by 0.05 e or more.", "A Bader charge is not an oxidation state: in a salt it's usually smaller, and in an alloy it also counts how the atoms share the space.", "Our own script averages the atoms' charges, and gives any maximum of the density on a bond between two like atoms of a non-metal or metalloid to those atoms.", "Electrons between the atoms, as in an electride, count as an atom's unless the density has a maximum there.", "The values leave out spin–orbit coupling.", "The remaining notes are on the crystal's structure and ground state.", "r²SCAN can give a metal moments that are too large, or that the real one lacks, and can choose the wrong order.", "r²SCAN's large moments on Mn made several metals' volumes over 5% too large in our tests."], "caution": "The crystal's structure or ground state is in some doubt; see the notes after the results.", "structure": {"cell": {"a": 4.136, "c": 14.559}, "sites": [["Mn", "2a", 0, 0, 0], ["Mn", "4e", 0, 0, 0.2499], ["Pd", "8g", 0, 0.5, 0.1286], ["Sn", "2b", 0, 0, 0.5]], "relaxed_in": "r²SCAN", "starting_structure": "a calculated one from the Alexandria database"}, "values": {"mean_charges_e": {"Mn": 0.82, "Pd": -0.72, "Sn": 0.42}, "charges_of_unlike_sites_e": {"Mn1": 0.85, "Mn2": 0.8}, "mean_basin_volumes_Å3": {"Mn": 11.6, "Pd": 18.1, "Sn": 17.2}}, "ground_state": {"method": "r²SCAN", "program": "our DFT code", "energy_above_hull_meV_per_atom": 33, "magnetic_order": "ferrimagnetic", "kind_of_order_is_decided_in_this_method": false}, "notes_on_the_results": {"notes": ["The remaining notes are on the crystal's structure and ground state.", "The crystal's relaxation moved far from the starting structure.", "The magnetic order is undecided, since the lowest states are too close to rank with confidence.", "In its magnetic order, a distortion shifts atoms by up to 0.03 Å, which is averaged out in the structure that is given."]}, "run_times": {"this_property": ["Our DFT code, r²SCAN single point with Bader charges (8 atoms, 800 k-points, spin-polarised): 2.2 min on 4 vCPUs (AMD EPYC)."]}}